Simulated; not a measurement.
{"film": "amorphous Ga–Zn oxide (Ga:Zn = 1:5)", "defect": "one added H", "series": "Added H atoms in amorphous Ga–Zn oxide (Ga:Zn = 1:5), from site to site", "method": "Plane-wave PAW DFT in our DFT code, at the one k-point (¼, ¼, ¼) and at the film's own fixed lattice. r²SCAN found the structures, with the middle of a smooth cutoff at 330 eV in the searches and then at 540 eV. HSE06, DD-PBE0 and HISS are single points at those structures, at 510 eV. DD-PBE0 has 1/ε∞ = 0.288 of exact exchange, by the film's calculated ε∞, and HISS is a double range-separated hybrid. An even number of electrons was relaxed without spin, and then tested for a lower magnetic state in r²SCAN, but in the hybrids only at saddles with a narrow gap. \"HSE06, relaxed\" is no single point, but has each structure converged again in HSE06. At each charge DFT relaxed starting structures about the site, and for a full shell that stayed there a learned potential proposed more. The lowest form at the site was taken, which needn't be the lowest in the cell. Where hops were searched, it then settled, step by step, into any lower minimum that it reaches with its electrons kept, either over less than 0.2 eV or, if that minimum is no hop away, by a way no higher than its lowest hop. Values are for the settled form unless they say otherwise. H was searched throughout one sphere, of radius 3.5 Å about an O, so its forms lie at different places. At +1 it's a hydroxyl. At −1 it was searched as H⁻ on metal, and separately as a hydroxyl beside two electrons that metals trap within 4.2 Å of the H, and a level takes the lower of those in each method unless it says otherwise. That second search mostly began by drawing two metals together as the O between them made way. It had no learned potential, hops or settling, so how fast its form arises is unknown, and charge 0 wasn't started from it. A hop moves an O or H by over 1.5 Å to another site, or changes what an H is bonded to. It keeps any trapped electrons at every minimum and saddle on its way, and in r²SCAN has a barrier back of at least 0.15 eV. Its barrier is r²SCAN's highest saddle over the start, with no zero-point energy or correction for images. Where it has several, those within 0.1 eV of that one were tested too, and some lower ones, as where its prefactor is large. Its rate adds the waiting time over any of them that lengthens the wait by a quarter or more in some method. An untested one may still be the slowest. A rate is along that one way, and counts no time in any minimum but the start. A hop's end may fall further. A single hop may be undone, so these aren't the activation energies of diffusion. Climbing-image nudged elastic bands (NEBs) ran towards the likeliest neighbouring minima. A saddle was sought at each hump, and any that converged was relaxed down both sides, until saddles, or NEBs with no hump, joined the two ends, or a few rounds had run. The lowest hops found are given, with each sort of end in turn. Rates are from harmonic transition-state theory with quantum modes and no thermal expansion, times Skodje and Truhlar's tunnelling factor for a parabolic barrier. A prefactor is one saddle's rate divided by exp(−barrier/kT), so it includes the zero-point energy, which the barrier leaves out. Every method's rate has r²SCAN's prefactor, in which any other mode within 15 cm⁻¹ of zero counts as 15. The modes are the whole cell's, at the lower cutoff. Structures and charges are r²SCAN's. In, Ga and Zn count as bonded to O within 2.65, 2.35 and 2.5 Å, and to H within 2.45, 2.2 and 2.25. A bond to O is broken or made if it passes that by 0.15 Å on both sides. Coordinates are in Å from the O, the vacant site, the H or the middle of two H.", "film's_making": "The film is modelled by 7 cubic, periodic and stoichiometric cells of 150 atoms, with no surface and no hydrogen of their own. A learned potential cooled each from a melt, at 30 K/ps from 1,900 to 700 K, at no pressure. Most compositions were cooled more slowly, but those like this one then tend to crystallise. 1 more of this film's cells was dropped for beginning to crystallise. r²SCAN relaxed the cells to zero pressure, though a cube keeps a shear stress of about 1 GPa, and aged them: it put a vacancy (neutral, and +2) or a proton at each O, or a hydride beside each metal atom, relaxed, undid that and relaxed again, and kept any form that was over 0.04 eV lower with no O–O or metal–metal bond. A wider search can still find lower ones. A sputtered or ALD film isn't made so, and its structure may differ.", "known_errors": "At 34 sites r²SCAN's search was repeated with twice the effort and another seed. Of their 50 lowest barriers, 37 stayed within 0.05 eV. The rest moved by a median of 24%, and three several-fold, mostly as the defect began in another form. At the full cutoff and with opposite finite differences, 12 hops' r²SCAN prefactors moved by 0.08 of a decade (root mean square; 20%), but the harmonic approximation itself wasn't tested. Converged again in cells eight times as large, in r²SCAN at the lower cutoff, 61 barriers moved by 0.10 eV (root mean square; 12% of their mean), and most where the defect rearranges the film widely. Nine more had saddles whose filled level lay over r²SCAN's conduction edge or within 0.3 eV of it, and at least four of those ionised. Even with their electrons kept at the defect, the nine fell by 25% on average (17% in HSE06 at those structures), and two by over 75%. At the same structures, 31 r²SCAN barriers differed in VASP by 0.05 eV (root mean square; 6%). Against the RPA at the same structures, 36 barriers of defects with H were on average 12% lower in r²SCAN, and 7 to 8% in HSE06 and DD-PBE0, while HISS's scattered by 12%. For 24 of bare vacancies, the root mean square difference was 5% in HSE06 and DD-PBE0, 10% in r²SCAN and 14% in HISS. ", "lab_check": "We found no measurement of single hops in a film, or of H⁻'s, so only H⁺'s long-range diffusion was tested. For H⁺ in crystalline In₂O₃, HSE06's diffusivity at 450 °C was 6 times the measured one, within our bar of 30 times, but its activation energy was 44% (0.21 eV) too high, which misses our bar of 25%. In amorphous InGaZnO₄, HSE06's diffusivity (a geometric mean of eight cells) was off from four measured ones by a factor of 12 (from the logarithms' root mean square), within the bar of 30, being about 12 times too low at 100 °C and 19 times too high at 400. Its activation energy was 54% (0.44 eV) over the slope through those four, which misses the bar of 25%, and the other methods' were 46 to 68% over. The search was widened after the first comparison, in which HSE06 had a factor of 14 and 61%. The four are from one study, by way of a later paper's figure, of films rich in H whose ratio we took to be 1:1:1, and don't lie on one line: deuterium's slope up to 200 °C is 0.89 eV, and H's from 300 °C is 1.29. In crystalline ZnO, where we set no bar as measured slopes disagree, HSE06's diffusivity at 300 °C was about 85 times two measured ones, which traps may lower. Models of films' anneals and transistors' drift that were built on like calculations have missed their tests against measurements.", "cell": {"atoms": "Ga12 Zn60 O78", "side_Å": 12.34, "film's_density_g/cm³": 5.27}, "site": "cell 5, site 81, an O that was chosen at random, apart from its cell's others", "charges": [{"charge": "+1", "start": {"hydrogen_is": "a hydroxyl", "hydrogen": [{"nearest_O_Å": 1.008, "next_O_Å": 1.65, "between_those_O_Å": 2.64, "nearest_O's_metals": "Zn at 1.98 Å (4 O), Zn at 2.02 Å (4 O), Zn at 2.03 Å (4 O)", "Bader_charge_e": 0.62}]}, "search": "35 relaxations at neighbouring places, 71 NEBs and 85 saddles", "hops": [{"hop": "the proton moves to another O", "saddles_on_the_way": 2, "at_the_highest": "H turns on its O", "H_moves_Å": [3.07], "film's_change": {"furthest_move": "O by 0.88 Å", "move_over_0.5_Å": "2 O", "bonds_broken": "2 Zn–O", "bonds_made": "1 Zn–O"}, "saddle": {"its_unstable_mode_moves_most": "H", "hydrogen": [{"nearest_O_Å": 0.963, "next_O_Å": 2.48, "between_those_O_Å": 3.42, "nearest_O's_metals": "Zn at 1.96 Å (4 O), Zn at 1.97 Å (4 O)", "Bader_charge_e": 0.54}], "atoms_within_3.5_Å_of_the_moving_H_xyz": "H 0.00 0.00 0.00; O 0.95 0.01 0.14; Zn -1.38 -0.88 -1.71; Zn 1.36 1.11 1.72; O -2.41 -0.55 -0.16; Zn 2.04 -1.20 -0.97; Zn -2.50 1.17 0.84; Zn -2.45 -2.09 1.12; O 1.38 1.71 -2.64", "imaginary_wavenumber_cm⁻¹": 342}, "end": {"hydrogen_is": "a hydroxyl", "hydrogen": [{"nearest_O_Å": 0.973, "next_O_Å": 2.65, "between_those_O_Å": 3.49, "nearest_O's_metals": "Zn at 2.08 Å (4 O), Zn at 2.14 Å (4 O), Zn at 2.19 Å (4 O)", "Bader_charge_e": 0.56}]}, "end_over_the_start_eV": {"r²SCAN": 0.48, "HSE06": 0.52, "DD-PBE0": 0.52, "HISS": 0.48}, "barrier_eV": {"r²SCAN": 0.85, "HSE06": 0.92, "DD-PBE0": 0.91, "HISS": 0.84, "HSE06, relaxed": 0.92}, "barrier's_range_across_methods": {"eV": 0.07, "percent_of_their_mean": 8}, "zero-point_change_eV": 0.01, "rates": {"100 °C": {"prefactor_THz": 21.0, "log10_of_the_rate_per_second": {"r²SCAN": 1.8, "HSE06": 0.9, "DD-PBE0": 1.1, "HISS": 1.9, "HSE06, relaxed": 1.0}, "range_in_decades": 1.0, "H's_rate_over_D's": 1.4}, "250 °C": {"prefactor_THz": 26.0, "log10_of_the_rate_per_second": {"r²SCAN": 5.2, "HSE06": 4.6, "DD-PBE0": 4.7, "HISS": 5.3, "HSE06, relaxed": 4.6}, "range_in_decades": 0.7, "H's_rate_over_D's": 1.3}, "400 °C": {"prefactor_THz": 31.0, "log10_of_the_rate_per_second": {"r²SCAN": 7.1, "HSE06": 6.6, "DD-PBE0": 6.7, "HISS": 7.2, "HSE06, relaxed": 6.6}, "range_in_decades": 0.6, "H's_rate_over_D's": 1.3}}, "notes": ["At the end, relaxing in HSE06 led to another structure, with a move of 0.7 Å, so that has no value."]}, {"hop": "the proton moves to another O", "saddles_on_the_way": 3, "at_the_highest": "H turns on its O", "H_moves_Å": [3.19], "film's_change": {"furthest_move": "O by 0.62 Å", "move_over_0.5_Å": "1 O and 1 Zn", "bonds_broken": "1 Zn–O"}, "saddle": {"its_unstable_mode_moves_most": "H", "hydrogen": [{"nearest_O_Å": 0.976, "next_O_Å": 1.87, "between_those_O_Å": 2.71, "nearest_O's_metals": "Zn at 1.96 Å (4 O), Zn at 2.01 Å (5 O), Zn at 2.36 Å (4 O)", "Bader_charge_e": 0.57}], "atoms_within_3.5_Å_of_the_moving_H_xyz": "H 0.00 0.00 0.00; O 0.94 -0.08 0.23; O -1.21 1.09 -0.93; Zn -0.27 1.93 0.48; Zn 0.70 -1.85 -0.68; O -1.33 -1.93 -0.04; Zn -2.32 -0.42 -0.47; Zn 1.69 -0.60 1.97; Zn -0.98 1.70 -2.69; O 0.69 -1.92 -2.63; O 0.18 -1.72 2.86; O 1.19 3.12 0.62; Zn -1.44 -2.49 1.89", "imaginary_wavenumber_cm⁻¹": 325}, "end": {"hydrogen_is": "a hydroxyl", "hydrogen": [{"nearest_O_Å": 0.975, "next_O_Å": 1.91, "between_those_O_Å": 2.6, "nearest_O's_metals": "Zn at 1.95 Å (4 O), Zn at 1.99 Å (4 O), Zn at 2.25 Å (4 O)", "Bader_charge_e": 0.59}]}, "end_over_the_start_eV": {"r²SCAN": 0.43, "HSE06": 0.45, "DD-PBE0": 0.44, "HISS": 0.4, "HSE06, relaxed": 0.44}, "barrier_eV": {"r²SCAN": 0.93, "HSE06": 0.95, "DD-PBE0": 0.94, "HISS": 0.92, "HSE06, relaxed": 0.94}, "barrier's_range_across_methods": {"eV": 0.03, "percent_of_their_mean": 3}, "zero-point_change_eV": 0.0, "other_saddles_that_slow_it": [{"over_r²SCAN's_highest_eV": {"r²SCAN": -0.12, "HSE06": -0.15, "DD-PBE0": -0.15, "HISS": -0.18}, "imaginary_wavenumber_cm⁻¹": 50, "zero-point_change_eV": -0.01, "prefactor_THz": {"100 °C": 23.0, "250 °C": 23.0, "400 °C": 23.0}}], "rates": {"100 °C": {"prefactor_THz": 72.0, "log10_of_the_rate_per_second": {"r²SCAN": 1.3, "HSE06": 1.1, "DD-PBE0": 1.2, "HISS": 1.4, "HSE06, relaxed": 1.1}, "range_in_decades": 0.4, "H's_rate_over_D's": 1.2}, "250 °C": {"prefactor_THz": 85.0, "log10_of_the_rate_per_second": {"r²SCAN": 4.9, "HSE06": 4.8, "DD-PBE0": 4.9, "HISS": 5.1, "HSE06, relaxed": 4.8}, "range_in_decades": 0.3, "H's_rate_over_D's": 1.2}, "400 °C": {"prefactor_THz": 96.0, "log10_of_the_rate_per_second": {"r²SCAN": 6.9, "HSE06": 6.8, "DD-PBE0": 6.9, "HISS": 7.0, "HSE06, relaxed": 6.8}, "range_in_decades": 0.3, "H's_rate_over_D's": 1.1}}, "notes": ["Its rates, and H's over D's (in r²SCAN), count the other saddle given too, while the barrier and the prefactor beside them are those of r²SCAN's highest alone. A height over it is from single points at both saddles, as the search left them, with spin tested only at a narrow gap. Relaxed HSE06 takes HSE06's."]}, {"hop": "the proton moves to another O", "saddles_on_the_way": 3, "H_moves_Å": [2.85], "film's_change": {"furthest_move": "Zn by 1.21 Å", "move_over_0.5_Å": "3 Zn and 2 O", "bonds_broken": "3 Zn–O", "bonds_made": "4 Zn–O"}, "saddle": {"its_unstable_mode_moves_most": "H", "hydrogen": [{"nearest_O_Å": 1.185, "next_O_Å": 1.27, "between_those_O_Å": 2.46, "nearest_O's_metals": "Zn at 1.87 Å (4 O), Zn at 2.02 Å (4 O), Zn at 2.05 Å (4 O)", "Bader_charge_e": 0.6}], "atoms_within_3.5_Å_of_the_moving_H_xyz": "H 0.00 0.00 0.00; O -1.09 0.46 -0.02; O 1.13 -0.58 0.09; Zn 1.40 1.33 -0.95; Zn -1.24 -0.02 1.94; Zn 0.24 -2.42 -0.13; Zn -2.11 -1.17 -0.71; O -1.40 -1.94 0.94; Zn 1.58 -0.59 2.05; Zn -1.85 2.09 -0.52; O -0.75 -2.14 -1.87; O 0.40 0.83 2.82; O 1.28 2.69 0.28; O 1.02 0.72 -2.73; Zn -0.37 -0.61 -2.98; Zn 1.90 1.99 1.94", "imaginary_wavenumber_cm⁻¹": 839}, "end": {"hydrogen_is": "a hydroxyl", "hydrogen": [{"nearest_O_Å": 0.977, "next_O_Å": 1.9, "between_those_O_Å": 2.83, "nearest_O's_metals": "Zn at 2.05 Å (4 O), Zn at 2.10 Å (5 O), Zn at 2.11 Å (5 O)", "Bader_charge_e": 0.57}]}, "end_over_the_start_eV": {"r²SCAN": 0.73, "HSE06": 0.81, "DD-PBE0": 0.83, "HISS": 0.88}, "barrier_eV": {"r²SCAN": 1.09, "HSE06": 1.15, "DD-PBE0": 1.17, "HISS": 1.22, "HSE06, relaxed": 1.14}, "barrier's_range_across_methods": {"eV": 0.13, "percent_of_their_mean": 11}, "zero-point_change_eV": -0.13, "other_saddles_that_slow_it": [{"over_r²SCAN's_highest_eV": {"r²SCAN": -0.18, "HSE06": -0.2, "DD-PBE0": -0.23, "HISS": -0.29}, "imaginary_wavenumber_cm⁻¹": 131, "zero-point_change_eV": 0.0, "prefactor_THz": {"100 °C": 23.0, "250 °C": 27.0, "400 °C": 31.0}}, {"over_r²SCAN's_highest_eV": {"r²SCAN": -0.24, "HSE06": -0.27, "DD-PBE0": -0.28, "HISS": -0.32}, "imaginary_wavenumber_cm⁻¹": 418, "zero-point_change_eV": -0.09, "prefactor_THz": {"100 °C": 170.0, "250 °C": 84.0, "400 °C": 58.0}}], "rates": {"100 °C": {"prefactor_THz": 14000.0, "log10_of_the_rate_per_second": {"r²SCAN": 0.9, "HSE06": 0.3, "DD-PBE0": 0.2, "HISS": -0.4, "HSE06, relaxed": 0.4}, "range_in_decades": 1.3, "H's_rate_over_D's": 2.0}, "250 °C": {"prefactor_THz": 5000.0, "log10_of_the_rate_per_second": {"r²SCAN": 4.5, "HSE06": 4.2, "DD-PBE0": 4.1, "HISS": 3.8, "HSE06, relaxed": 4.2}, "range_in_decades": 0.7, "H's_rate_over_D's": 1.5}, "400 °C": {"prefactor_THz": 3000.0, "log10_of_the_rate_per_second": {"r²SCAN": 6.5, "HSE06": 6.3, "DD-PBE0": 6.2, "HISS": 6.1, "HSE06, relaxed": 6.3}, "range_in_decades": 0.5, "H's_rate_over_D's": 1.3}}, "notes": ["At the end, relaxing in HSE06 led to another structure, with a move of 0.6 Å, so that has no value.", "Its prefactor is unusually large, as the modes are much softer at the saddle. The harmonic rate may be too high.", "Its rates, and H's over D's (in r²SCAN), count the other saddles given too, while the barrier and the prefactor beside them are those of r²SCAN's highest alone. A height over it is from single points at both saddles, as the search left them, with spin tested only at a narrow gap. Relaxed HSE06 takes HSE06's."]}], "notes": ["It also shifts to and from a neighbouring place, over less than 0.2 eV and with too low a barrier back to count as a hop."]}, {"charge": "−1", "start": {"hydrogen_is": "H on metal", "hydrogen": [{"nearest_O_Å": 2.41, "its_metals": "Zn at 1.67 Å (3 O), Zn at 1.74 Å (4 O), Zn at 2.22 Å (4 O)", "Bader_charge_e": -0.44}]}, "search": "22 relaxations at neighbouring places, 13 NEBs and 18 saddles", "ionising": "It can give electrons to the conduction band, as it becomes a hydroxyl. In r²SCAN the lowest such way found has its top 0.90 eV over the start. That is only an upper bound, and has no rate, since the band lies well over its true edge at this k-point.", "hops": [{"hop": "H moves among the metals", "saddles_on_the_way": 1, "H_moves_Å": [3.58], "film's_change": {"furthest_move": "Zn by 1.09 Å", "move_over_0.5_Å": "2 Zn", "bonds_broken": "2 Zn–O"}, "saddle": {"its_unstable_mode_moves_most": "H", "hydrogen": [{"nearest_O_Å": 2.472, "its_metals": "Zn at 1.59 Å (3 O)", "Bader_charge_e": -0.37}], "atoms_within_3.5_Å_of_the_moving_H_xyz": "H 0.00 0.00 0.00; Zn -0.54 -1.18 -0.92; O 2.36 -0.33 0.66; O -2.22 -1.11 0.36; Zn -2.05 0.57 1.35; Zn 1.73 0.58 2.14; O -0.30 -0.69 -2.90; Zn 2.51 -1.81 -0.44; O -1.74 2.51 1.11; Zn 3.10 0.83 -0.69; O 2.07 1.30 -2.21; Zn -1.04 0.97 -3.16; O 0.89 2.36 2.41", "imaginary_wavenumber_cm⁻¹": 81}, "end": {"hydrogen_is": "H on metal", "hydrogen": [{"nearest_O_Å": 2.336, "its_metals": "Zn at 1.64 Å (3 O), Zn at 1.87 Å (4 O)", "Bader_charge_e": -0.44}]}, "end_over_the_start_eV": {"r²SCAN": -0.02, "HSE06": -0.04, "DD-PBE0": -0.05, "HISS": -0.1, "HSE06, relaxed": -0.03}, "barrier_eV": {"r²SCAN": 0.65, "HSE06": 0.71, "DD-PBE0": 0.69, "HISS": 0.61, "HSE06, relaxed": 0.71}, "barrier's_range_across_methods": {"eV": 0.1, "percent_of_their_mean": 15}, "zero-point_change_eV": 0.02, "rates": {"100 °C": {"prefactor_THz": 0.96, "log10_of_the_rate_per_second": {"r²SCAN": 3.2, "HSE06": 2.4, "DD-PBE0": 2.7, "HISS": 3.8, "HSE06, relaxed": 2.4}, "range_in_decades": 1.4, "H's_rate_over_D's": 1.3}, "250 °C": {"prefactor_THz": 1.0, "log10_of_the_rate_per_second": {"r²SCAN": 5.7, "HSE06": 5.2, "DD-PBE0": 5.4, "HISS": 6.2, "HSE06, relaxed": 5.2}, "range_in_decades": 1.0, "H's_rate_over_D's": 1.2}, "400 °C": {"prefactor_THz": 1.1, "log10_of_the_rate_per_second": {"r²SCAN": 7.2, "HSE06": 6.7, "DD-PBE0": 6.9, "HISS": 7.5, "HSE06, relaxed": 6.7}, "range_in_decades": 0.8, "H's_rate_over_D's": 1.1}}}, {"hop": "H moves among the metals", "saddles_on_the_way": 1, "H_moves_Å": [2.76], "film's_change": {"furthest_move": "Zn by 0.46 Å", "bonds_broken": "2 Zn–O"}, "saddle": {"its_unstable_mode_moves_most": "H", "hydrogen": [{"nearest_O_Å": 2.284, "its_metals": "Zn at 1.91 Å (4 O), Zn at 2.06 Å (4 O)", "Bader_charge_e": -0.46}], "atoms_within_3.5_Å_of_the_moving_H_xyz": "H 0.00 0.00 0.00; Zn -0.29 -0.01 -1.88; Zn 1.46 1.36 0.52; O 1.53 0.90 -1.43; O -2.21 0.03 -1.06; Zn -2.12 -1.49 0.23; Ga -0.67 0.28 2.65; Zn -2.22 1.63 0.04; O -1.46 -1.22 2.04; O 1.17 0.57 2.49; O -1.59 1.74 1.97; Zn 2.47 -0.72 -1.93; Zn 0.57 -3.05 -0.98; O -1.34 -3.08 -0.60", "imaginary_wavenumber_cm⁻¹": 337}, "end": {"hydrogen_is": "H on metal", "hydrogen": [{"nearest_O_Å": 2.376, "its_metals": "Zn at 1.72 Å (4 O), Zn at 1.74 Å (4 O)", "Bader_charge_e": -0.44}]}, "end_over_the_start_eV": {"r²SCAN": 0.22, "HSE06": 0.26, "DD-PBE0": 0.27, "HISS": 0.3, "HSE06, relaxed": 0.26}, "barrier_eV": {"r²SCAN": 0.68, "HSE06": 0.71, "DD-PBE0": 0.73, "HISS": 0.85, "HSE06, relaxed": 0.71}, "barrier's_range_across_methods": {"eV": 0.17, "percent_of_their_mean": 23}, "zero-point_change_eV": -0.11, "rates": {"100 °C": {"prefactor_THz": 310.0, "log10_of_the_rate_per_second": {"r²SCAN": 5.3, "HSE06": 5.0, "DD-PBE0": 4.6, "HISS": 3.0, "HSE06, relaxed": 4.9}, "range_in_decades": 2.3, "H's_rate_over_D's": 2.1}, "250 °C": {"prefactor_THz": 170.0, "log10_of_the_rate_per_second": {"r²SCAN": 7.7, "HSE06": 7.4, "DD-PBE0": 7.2, "HISS": 6.1, "HSE06, relaxed": 7.4}, "range_in_decades": 1.6, "H's_rate_over_D's": 1.7}, "400 °C": {"prefactor_THz": 130.0, "log10_of_the_rate_per_second": {"r²SCAN": 9.0, "HSE06": 8.8, "DD-PBE0": 8.6, "HISS": 7.8, "HSE06, relaxed": 8.8}, "range_in_decades": 1.3, "H's_rate_over_D's": 1.5}}}]}], "note_on_the_runs": "A run of rough relaxations has up to four, with the time of all and the steps of the longest.", "run_times": ["rough r²SCAN relaxations of a search, in our DFT code, 18 runs (151 atoms): 90 to 967 s each on 4 vCPUs (AMD EPYC, Intel Xeon).", "rough r²SCAN bands, with their saddles and descents, in our DFT code, 84 runs (151 atoms): 140 to 4,829 s each on 4 vCPUs (AMD EPYC, Intel Xeon).", "r²SCAN saddle search and single point, in our DFT code, 6 runs (151 atoms): 207 to 525 s each on 8 vCPUs (AMD EPYC, Intel Xeon).", "single points in HSE06, DD-PBE0, HISS, with the search for lower states, in our DFT code, 10 runs (151 atoms): 35 to 64 s each on one H100.", "HSE06 saddle search and single point, in our DFT code, 5 runs (151 atoms): 23 to 37 s each on one H100.", "r²SCAN relaxation and single point, in our DFT code, 5 runs (151 atoms): 243 to 428 s each on 8 vCPUs (Intel Xeon).", "HSE06 relaxation and single point, in our DFT code, 5 runs (151 atoms): 20 to 26 s each on one H100.", "the whole cell's rough r²SCAN force constants, by finite differences, in our DFT code, 11 runs (151 atoms): 139 to 227 s each on one H100.", "single points in r²SCAN, HSE06, DD-PBE0, HISS, with the search for lower states, in our DFT code, 6 runs (151 atoms): 41 to 60 s each on one H100."]}